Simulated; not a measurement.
{"formula": "Pd6Cu5Au", "space_group": "Cmmm", "property": "optical response and colour of a metal", "method": {"name": "r²SCAN", "program": "dft", "known_error": "In our tests on 21 metals, its reflectance near 633 nm missed the measured one by 4 percentage points in the median, but by 19 to 28 in copper, TiN and AuAl₂, and in an earlier test by 38 in VN."}, "notes": ["The spectrum is that of independent particles, without local fields or spin–orbit coupling. The free electrons' damping isn't calculated, but taken as 0.1 eV. The transitions between bands are smeared by 0.1 eV, and their lifetimes, which would smooth peaks and dips, are left out.", "A reflectance is a flat surface's at normal incidence, and the colour is that of its mirror reflection in daylight. They and ε are means over polarisations. The film is free-standing and has that mean ε, and the sunlight is AM1.5G. The sphere is far smaller than the wavelength, and a value for a range is a mean over photon energy.", "r²SCAN puts the filled d bands of Cu too high, so any transitions from them begin too low, in a true metal by some tenths of an eV.", "The lowest plasmon is taken as the first energy at which ε₁ rises through zero with an ε₂ under 2, or under 5 if that zero is sharp."], "values": {"unscreened_plasma_energy_of_free_electrons_eV": 5.4, "least_unscreened_plasma_energy_over_polarisations_eV": 5.23, "polarisation_of_plasmon_and_onset": "none, as they are those of the mean ε", "lowest_plasmon_eV": null, "interband_onset_eV": null, "reflectance_percent": {"450 nm": 56, "550 nm": 61, "633 nm": 63, "650 nm": 64}, "permittivity_at_633_nm": {"ε1": -8.6, "ε2": 19}, "interband_ε2": {"0.5 eV": 33, "0.75 eV": 27, "1 eV": 23, "1.25 eV": 23, "1.5 eV": 27, "2 eV": 18, "3 eV": 9.8, "5 eV": 5.4}, "plasmonic_quality_−ε1/ε2_at_633_nm": 0.45, "colour_CIELAB": {"L*": 82, "a*": 1, "b*": 4, "C*": 4}, "sunlight_absorbed_by_an_opaque_piece_percent": 35, "daylight_through_a_10_nm_film_percent": 26, "width_of_hyperbolic_range_eV": 0.0, "absorption_of_a_small_sphere_in_water_um2_per_um3": {"400 to 700 nm": 19, "700 to 1350 nm": 5.2}, "mean_interband_ε2_from_800_to_2500_nm": 26}, "structure": {"cell": {"a": 4.226, "b": 12.698, "c": 6.179}, "sites": [["Pd", "4k", 0, 0, 0.2322], ["Pd", "8n", 0, 0.3282, 0.2443], ["Cu", "2b", 0.5, 0, 0], ["Cu", "4i", 0, 0.1668, 0], ["Cu", "4j", 0, 0.1636, 0.5], ["Au", "2c", 0.5, 0, 0.5]], "relaxed_in": "r²SCAN", "starting_structure": "a calculated one from the Alexandria database"}, "ground_state": {"method": "r²SCAN", "program": "dft", "energy_above_hull_meV_per_atom": 23, "magnetic_order": "none"}, "notes_on_the_results": {"notes": ["The free electrons' plasma energy is 5.40 eV (5.3 along a, 5.7 along b and 5.2 along c). The mean ε₁ first rises through zero at 6.98 eV, but with an ε₂ of 2.7 that is too damped to count as a plasmon. With such a loss a zero counts only if its width is under a fifth of its energy, and this one's width is 3.86 eV. The mean ε has no plasmon up to 24 eV.", "The mean ε₂ of the transitions between bands is already over 1 at 0.3 eV, the lowest energy that is looked at, so no onset is given.", "The absorption of a small sphere of it in water has no strong, clear peak between 0.5 and 5 eV, but rises to 78 μm² per μm³ by 5 eV. The sphere's plasmon needs ε₁ near −3.5 and a small ε₂."]}, "run_times": {"this_property": ["r²SCAN single point with independent-particle optics (12 atoms, 360 k-points, 180-point k-mesh for the optics, 195 bands, k·p interpolation between the k-points): 5.1 min on 4 vCPUs (Intel Xeon)."]}}